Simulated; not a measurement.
{"subject": "Segregation of In to the coincidence interface of Mo(001) with TiN(001)", "series": ["Guests at the coincidence interface of Mo(001) with TiN(001), in which the guest changes", "In at the interfaces of Mo (bcc), in which the other material or the faces that meet changes"], "method": "Plane-wave PAW r²SCAN, at a cutoff of 510 eV, with no spin–orbit coupling, zero-point energy or entropy. The periodic cell has 146 sites and one guest for every 0.79 nm² of the interface, 8.9 Å from its images. Its size is fixed, and its second interface, whose atoms are held, is 15.0 Å away across the Mo. The learned potential PET-MAD proposed forms at the interface from 28 starts. r²SCAN relaxed 7 of those forms, mostly the likeliest to be lowest. The perfect crystal, in a cell of 128 sites, was searched likewise. The starts had the guest both on sites and in holes, and an atom that it replaces goes to the perfect crystal. The interface has more symmetry than the whole cell, so some of the forms that were relaxed may be near copies. Only the lowest of any that match is listed. A guest beside a vacancy wasn't tried, and a large one may lie lower there. Nor was it tried on the sites of the TiN or inside that, where it may lie lower. Relaxations ran to 0.015 eV/Å, looser than the program's default, on 5 k-points with a Gaussian smearing of 0.25 eV. Each energy is a single point on 33 k-points, at a smearing of 0.15 eV, with a search for lower electronic states, extrapolated to no smearing. In those the program solves a few k-points and interpolates to the rest, which isn't its default, and the search's trials take a coarser mesh. The other cells' meshes are about as dense. The other methods are such single points on r²SCAN's lowest structures, scaled to their own volume of Mo: PBEsol (480 eV, lengths × 0.9932) and RPBE (480 eV, lengths × 1.008). Neighbours are an element's atoms up to 1.25 times as far as its nearest. A segregation energy is a form's energy less that of the guest's lowest form in the perfect crystal, so a negative one means that the interface binds it. Whether the guest would dissolve or precipitate isn't tested.", "known_errors": "In our tests on 6 cases at interfaces, twice the area moved the lowest segregation energy by 0.04 eV on average (8% of the mean size, and at most 0.11 eV), and the change in the work of separation by 0.07 eV on average (8% of the mean size, and at most 0.18 eV). Harder searches on other potentials found a form over 0.05 eV lower, in the bulk or at the interface, in none of 20 random cases, and on the faces in 4 of 20. None of those tests had a compound wire or SiO2. ", "lab_check": "Too few measurements could be compared to pass or fail our segregation energies at interfaces. Against the only one, a loosely measured enthalpy at Al's interface with Al₂O₃, r²SCAN bound the guest too weakly, by 57% of the measured size.", "clean_interface": {"method": "r²SCAN", "surface_cells_of_wire_and_partner": [8, 9], "angle_between_their_shortest_lattice_vectors_deg": 45.0, "wire_strain_percent": 0, "partner_principal_strains_percent": [-0.7, -0.7], "wire_thickness_A": 15.0, "partner_thickness_A": 8.7, "wire_atoms_in_a_full_layer": 8, "wire_atoms_added_at_the_interface": 2, "wires_outer_layers": [{"atoms": 10, "spacing_from_the_partners_first_layer_A": 2.23}], "pairs_across_the_interface": {"Mo-N": {"shortest_A": 2.03, "within_2.7_A": {"pairs_per_nm2": 11.3, "mean_A": 2.19}}, "Mo-Ti": {"shortest_A": 2.56, "within_3.77_A": {"pairs_per_nm2": 46.6, "mean_A": 3.04}}}, "work_of_separation_J_m2": 2.38, "parted_face": "The faces keep the interface's own arrangement or number of atoms, so they aren't both perfect.", "work_of_adhesion_against_a_perfect_face_J_m2": 2.26, "work_of_parting_one_layer_within_the_wire_J_m2": 4.89, "found_by": "learned potentials' searches over translations and the number of the wire's atoms, with the lowest forms relaxed in r²SCAN. The orientation and termination were chosen, and the interface was kept sharp."}, "in_the_perfect_crystal": [{"form": "in place of Mo", "r²SCAN": {"site_without_the_guest": {"neighbours": "14 Mo at a mean 2.91 Å", "Voronoi_volume_A3": 15.6}, "guest_to_neighbours_A": {"Mo": [2.8, 2.8, 2.81, 2.81, 2.81, 2.81, 2.81, 2.81, 3.13, 3.13, 3.13, 3.13, 3.13, 3.13]}, "guest_Voronoi_volume_A3": 16.5, "largest_move_of_the_host_A": 0.08, "guest_Bader_charge_e": -0.07, "guest_Hirshfeld_moment_muB": 0.0}, "PBEsol": {"guest_Hirshfeld_moment_muB": 0.0}, "RPBE": {"guest_Hirshfeld_moment_muB": 0.0}}], "at_the_interface": [{"form": "in place of Mo, 1.8 Å from the plane", "r²SCAN": {"site_without_the_guest": {"neighbours": "1 Ti at a mean 2.56 Å, 9 Mo at a mean 2.73 Å and 4 N at a mean 3.54 Å", "Voronoi_volume_A3": 15.3}, "guest_to_neighbours_A": {"Mo": [2.76, 2.76, 2.76, 2.76, 2.88, 2.88, 2.88, 2.88, 2.94], "Ti": [2.76], "N": [3.34, 3.34, 3.36, 3.36]}, "guest_Voronoi_volume_A3": 17.3, "largest_move_of_the_host_A": 0.42, "guest_Bader_charge_e": -0.39, "guest_Hirshfeld_moment_muB": 0.0, "segregation_energy_eV": -1.37}, "PBEsol": {"guest_Hirshfeld_moment_muB": 0.0}, "RPBE": {"guest_Hirshfeld_moment_muB": 0.0}}, {"form": "in place of Mo, 1.2 Å from the plane", "r²SCAN": {"site_without_the_guest": {"neighbours": "1 N at a mean 2.30 Å, 7 Mo at a mean 2.82 Å and 4 Ti at a mean 3.15 Å", "Voronoi_volume_A3": 16.3}, "guest_off_that_site_A": 0.36, "guest_to_neighbours_A": {"Mo": [2.7, 2.71, 2.73, 2.73, 2.93, 2.93, 3.01, 3.16, 3.31], "N": [2.81], "Ti": [2.83, 3.43, 3.45]}, "guest_Voronoi_volume_A3": 17.7, "largest_move_of_the_host_A": 0.2, "guest_Bader_charge_e": -0.18, "guest_Hirshfeld_moment_muB": 0.0, "segregation_energy_eV": -0.63}}, {"form": "in place of Mo, 3.0 Å from the plane", "r²SCAN": {"site_without_the_guest": {"neighbours": "10 Mo at a mean 2.84 Å", "Voronoi_volume_A3": 16.5}, "guest_to_neighbours_A": {"Mo": [2.67, 2.77, 2.77, 2.79, 2.88, 2.88, 3.01, 3.02, 3.04, 3.04, 3.15, 3.31]}, "guest_Voronoi_volume_A3": 17.8, "largest_move_of_the_host_A": 0.19, "guest_Bader_charge_e": -0.11, "guest_Hirshfeld_moment_muB": 0.0, "segregation_energy_eV": -0.47}}, {"form": "in place of Mo, 1.3 Å from the plane (the roomiest site)", "r²SCAN": {"site_without_the_guest": {"neighbours": "1 N at a mean 2.35 Å, 9 Mo at a mean 3.00 Å and 4 Ti at a mean 3.19 Å", "Voronoi_volume_A3": 17.7}, "guest_to_neighbours_A": {"N": [2.45], "Mo": [2.9, 2.9, 2.9, 2.9, 3.19, 3.2, 3.2, 3.21, 3.38, 3.45, 3.46, 3.47, 3.47], "Ti": [3.18, 3.18, 3.19, 3.19]}, "guest_Voronoi_volume_A3": 19.0, "largest_move_of_the_host_A": 0.15, "guest_Bader_charge_e": 0.31, "guest_Hirshfeld_moment_muB": 0.0, "segregation_energy_eV": -0.4}}, {"form": "in place of Mo, 0.8 Å from the plane (the tightest site)", "r²SCAN": {"site_without_the_guest": {"neighbours": "1 N at a mean 2.03 Å and 4 Mo at a mean 2.58 Å", "Voronoi_volume_A3": 15.1}, "guest_to_neighbours_A": {"N": [2.3], "Mo": [2.57, 2.71, 2.85, 2.86, 3.19, 3.19], "Ti": [2.92, 2.93, 3.12, 3.12]}, "guest_Voronoi_volume_A3": 17.5, "largest_move_of_the_host_A": 0.32, "guest_Bader_charge_e": -0.17, "guest_Hirshfeld_moment_muB": 0.0, "segregation_energy_eV": 0.16}}], "lowest_form": {"segregation_energy_eV": {"r²SCAN": -1.37, "PBEsol": -1.36, "RPBE": -1.25}, "agreement": "The methods agree on the sign. In r²SCAN, PBEsol and RPBE the interface binds the guest. They span 0.12 eV, or 9% of the largest."}, "cohesion": {"method": "The cell is parted between its two materials by 13 Å of vacuum, with a dipole correction, and relaxed. The change in the work of separation is the guest's energy on the faces less that in its lowest form at the interface (Rice and Wang's measure), so a positive one strengthens it and a negative one embrittles it. This is ideal brittle parting, with no plasticity, and it matters only as far as the guest gathers there. r²SCAN relaxed 4 of the potential's forms on the faces. Some places that would also draw an added Mo atom out of the perfect crystal aren't counted for an added guest. The two materials stay joined at the cell's second interface.", "lab_check": "This sort missed its lab check, of the sign of a guest's effect on adhesion. With the guest in the lowest form that counted on either face, r²SCAN (in some cases r²SCAN+rVV10) had the right sign in 12 of 13 cases where it lowers a measured adhesion, and in 6 of 11 where it raises one (3 of 11 before we found values on oxides' faces unsound, and stopped counting them). With the guest kept on the wire's face those were 9 of 13 and 9 of 11. Most of the measurements are loose, and a bare face can be far more reactive than a real one.", "with_the_guest_on_the_face_of_the_wire": {"form": "in place of Mo, 1.0 Å beneath the outermost plane of the face of Mo, though open to the vacuum", "r²SCAN": {"site_without_the_guest": {"neighbours": "6 Mo at a mean 2.75 Å"}, "guest_off_that_site_A": 0.47, "guest_to_neighbours_A": {"Mo": [2.92, 2.92, 2.94, 2.94, 3.19, 3.23, 3.24, 3.26, 3.4]}, "largest_move_of_the_host_A": 0.07, "guest_Bader_charge_e": -0.13, "guest_Hirshfeld_moment_muB": 0.0, "change_in_work_function_eV": 0.06, "segregation_energy_eV": -2.72}, "PBEsol": {"guest_Hirshfeld_moment_muB": 0.0}, "RPBE": {"guest_Hirshfeld_moment_muB": 0.0}, "change_in_work_of_separation_eV_per_guest": {"r²SCAN": -1.35, "PBEsol": -1.35, "RPBE": -1.4}, "at_this_coverage": {"r²SCAN": {"J_m2": -0.27, "percent_of_the_clean_work": -11.4}}, "agreement": "The methods agree on the sign. In r²SCAN, PBEsol and RPBE it lowers the work of separation of the interface. They span 0.05 eV, or 4% of the largest."}, "with_the_guest_on_the_face_of_the_other_material": {"form": "added, 2.2 Å beyond the outermost plane of the face of TiN", "r²SCAN": {"guest_to_neighbours_A": {"N": [2.31]}, "largest_move_of_the_host_A": 0.07, "guest_Bader_charge_e": 0.0, "guest_Hirshfeld_moment_muB": 0.2, "change_in_work_function_eV": 0.79, "segregation_energy_eV": -0.15}, "PBEsol": {"guest_Hirshfeld_moment_muB": 0.0}, "RPBE": {"guest_Hirshfeld_moment_muB": 0.0}, "change_in_work_of_separation_eV_per_guest": {"r²SCAN": 1.21, "PBEsol": 1.29, "RPBE": 0.92}, "at_this_coverage": {"r²SCAN": {"J_m2": 0.24, "percent_of_the_clean_work": 10.3}}, "agreement": "The methods agree on the sign. In r²SCAN, PBEsol and RPBE it raises the work of this parting, which isn't the easiest. They span 0.37 eV, or 29% of the largest."}}, "structure": {"about": "The lowest form at the interface, relaxed in r²SCAN, in Å, from the guest outwards. The interface is normal to z.", "cell": [[6.301, 6.301, 0.0], [-6.301, 6.301, 0.0], [-0.391, -0.391, 23.641]], "atoms": "In 0.00 0.00 0.00; Mo -1.68 -1.68 -1.39; Mo -1.68 1.68 -1.39; Ti 0.00 0.00 2.76; Mo 1.68 -1.68 -1.39; Mo 1.69 1.68 -1.40; Mo 0.01 2.85 0.37; Mo 2.85 0.00 0.37; Mo 0.01 -2.85 0.37; Mo -2.86 0.00 0.36; Mo 0.00 0.00 -2.94; N -2.12 0.00 2.58; N 0.01 -2.12 2.58; N 0.00 2.13 2.60; N 2.13 0.00 2.60; Ti -2.04 -2.04 2.77; Ti -2.04 2.04 2.78; Ti 2.05 -2.04 2.78; Ti 2.05 2.04 2.78; Mo -3.12 0.00 -2.96; Mo 0.00 -3.12 -2.96; Mo 0.00 3.12 -2.96; Mo 3.12 0.00 -2.96; Mo -4.07 2.23 0.78; Mo -2.22 4.07 0.79; Mo -2.23 -4.07 0.78; Mo -4.07 -2.23 0.78; N 0.01 0.00 4.81; Mo 1.57 1.57 -4.54; Mo -1.57 1.58 -4.55; Ti -4.25 0.00 2.76; Mo 1.58 -1.58 -4.55; Ti 0.01 -4.25 2.75; Ti 0.00 4.25 2.75; Mo -1.57 -1.57 -4.55; Ti 4.26 0.00 2.75; Ti -2.09 0.01 4.82; Ti 0.01 -2.10 4.82; Mo -4.84 1.46 -1.49; Mo -1.46 4.84 -1.48; Mo 1.46 4.84 -1.49; Mo 4.84 1.46 -1.49; Ti 0.00 2.10 4.85; Ti 2.11 0.00 4.85; Mo -3.15 3.15 -2.96; Mo 3.15 3.15 -2.96; N -2.10 -4.20 2.80; N -4.20 -2.10 2.80; N -4.19 2.10 2.81; N -2.10 4.20 2.82; N -2.10 -2.10 4.82; N -2.10 2.11 4.85; N 2.11 -2.10 4.85; N 2.11 2.10 4.85; Mo 0.00 0.00 -6.08; Mo -6.30 0.00 0.35; N -4.19 0.00 4.85; N 0.00 -4.20 4.85; N 0.00 4.20 4.87; N 4.20 0.00 4.86; Ti -2.10 -4.20 4.83; Ti -4.20 -2.10 4.83; Mo -1.58 4.72 -4.55; Ti -4.20 2.10 4.84; Ti -2.09 4.20 4.85; Mo 1.58 4.72 -4.56; Mo -4.72 1.58 -4.56; Mo 4.72 1.58 -4.56; N -6.30 0.00 2.67; Mo 0.00 3.14 -6.10; Mo 3.14 0.00 -6.10; Mo -3.14 0.00 -6.10; Mo 0.00 -3.14 -6.11; Ti -0.01 -0.01 6.92; Mo 0.00 6.30 -3.04; N -2.10 0.01 6.96; N 0.01 -2.10 6.96; N 0.01 2.11 6.96; N 2.11 0.00 6.96; Mo -3.15 3.15 -6.10; Mo 3.15 3.15 -6.10; Ti -2.10 -2.11 6.96; Ti 2.13 2.12 6.96; Ti -2.10 2.13 6.98; Ti 2.13 -2.10 6.98; Ti -6.30 0.00 4.91; Mo 1.58 1.57 -7.70; Mo -1.57 1.57 -7.71; Mo 1.57 -1.58 -7.71; Mo -1.57 -1.57 -7.73; Ti -4.18 -0.02 6.98; Ti -0.01 -4.18 6.98; Ti -0.01 4.20 7.03; Ti 4.21 -0.02 7.03; N -4.20 2.10 6.96; N -4.21 -2.10 6.98; N -2.10 -4.21 6.98; N -2.09 4.21 7.00; Mo 0.00 6.30 -6.11; N -0.01 -0.01 9.13; Mo -1.57 4.72 -7.66; Mo 1.59 4.72 -7.70; Mo 4.73 1.58 -7.70; Mo -4.72 1.58 -7.71; Mo -0.01 -0.01 -9.25; Ti 0.05 2.05 9.03; Ti 2.05 0.05 9.03; Ti -2.08 0.02 9.04; Ti 0.02 -2.08 9.04; N -6.30 0.00 6.97; N -2.08 -2.09 8.93; N 2.13 2.13 9.11; N -2.12 2.12 9.13; N 2.13 -2.12 9.13; Mo 0.01 3.14 -9.24; Mo 3.14 0.01 -9.24; Mo -3.14 0.00 -9.26; Mo 0.00 -3.14 -9.26; N -4.16 -0.01 9.13; N -0.01 -4.16 9.13; N -0.02 4.19 9.24; N 4.19 -0.03 9.24; Ti -4.24 2.06 9.03; Mo -3.16 3.14 -9.25; Ti -2.08 4.21 9.13; Mo 3.16 3.16 -9.25; Ti -4.24 -2.09 9.13; Ti -2.09 -4.25 9.13; Ti -6.23 0.07 9.00; Mo 1.57 1.57 -10.87; Mo -1.57 1.56 -10.88; Mo 1.56 -1.57 -10.88; Mo -1.57 -1.58 -10.93; Mo 0.01 6.31 -9.24; Mo -0.33 -0.33 11.28; Mo -0.49 2.99 11.33; Mo 2.99 -0.49 11.33; Mo -1.58 4.72 -10.69; Mo -3.64 -0.34 11.27; Mo -0.34 -3.65 11.27; Mo 2.66 2.66 11.27; Mo 1.60 4.73 -10.84; Mo 4.73 1.60 -10.84; Mo -4.72 1.58 -10.88; Mo -3.38 2.92 11.28; Mo -0.57 5.73 11.36"}, "run_times": ["relaxations with the learned potential PET-MAD, which propose the guest's sites, 3 runs (128 to 146 atoms): 96 to 280 s each on 16 vCPUs (AMD EPYC).", "r²SCAN relaxation, 13 runs (128 to 146 atoms): 151 to 1,912 s each on 8 vCPUs (AMD EPYC, Intel Xeon).", "r²SCAN single point, with a search for lower electronic states, in the DFT code, 3 runs (128 to 146 atoms): 35 to 78 s each on one H200.", "r²SCAN single point, with a search for lower electronic states, in the DFT code (128 atoms): 499 s on 16 vCPUs (Intel Xeon).", "PBEsol stresses of the perfect crystal, for its lattice, in the DFT code (1 atoms): 5 s on 16 vCPUs (AMD EPYC).", "PBEsol single point, with a search for lower electronic states, in the DFT code, 2 runs (128 atoms): 269 to 896 s each on 16 vCPUs (AMD EPYC, Intel Xeon).", "RPBE stresses of the perfect crystal, for its lattice, in the DFT code (1 atoms): 4 s on 16 vCPUs (AMD EPYC).", "RPBE single point, with a search for lower electronic states, in the DFT code, 2 runs (128 atoms): 164 to 355 s each on 16 vCPUs (AMD EPYC, Intel Xeon).", "r²SCAN single point, with a search for lower electronic states, in the DFT code, 10 runs (146 to 147 atoms): 45 to 141 s each on one H100.", "PBEsol single point, with a search for lower electronic states, in the DFT code, 5 runs (146 to 147 atoms): 28 to 38 s each on one H100.", "RPBE single point, with a search for lower electronic states, in the DFT code, 3 runs (146 to 147 atoms): 26 to 44 s each on one H100.", "RPBE single point, with a search for lower electronic states, in the DFT code, 2 runs (146 atoms): 24 to 34 s each on one H200.", "r²SCAN relaxation (146 atoms): 21 s on one H200.", "r²SCAN relaxation, 5 runs (146 to 147 atoms): 20 to 29 s each on one H100."]}